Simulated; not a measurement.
{"formula": "Ni2CoS4", "space_group": "Imma", "property": "electric field gradients and quadrupole couplings", "method": {"name": "r²SCAN", "program": "our DFT code", "known_error": "In our tests on 74 crystals, 83 quadrupole couplings of various elements lay typically 10% from the measured ones, and within 25% four times in five, though small ones can be far off."}, "notes": ["The gradients are for atoms at rest. Vzz is the tensor's principal value of largest size. A coupling is the size of eQVzz/h, for the isotope's tabulated quadrupole moment Q (Stone, IAEA, INDC(NDS)-0833, 2021). A site's number counts its element's sites in the structure's order."], "caution": "Some of these results are doubtful; see the notes after them.", "structure": {"cell": {"a": 6.578, "b": 6.633, "c": 9.339}, "sites": [["Ni", "4a", 0, 0, 0], ["Ni", "4e", 0, 0.25, 0.6257], ["Co", "4c", 0.25, 0.25, 0.25], ["S", "8h", 0, 0.0201, 0.2427], ["S", "8i", 0.235, 0.25, 0.0101]], "relaxed_in": "r²SCAN", "starting_structure": "a calculated one from the Materials Project"}, "values": {"sites": {"Ni1": {"Vzz_1e21_V_per_m2": -2.51, "asymmetry": 0.01, "isotope": "61Ni", "quadrupole_coupling_size_MHz": 9.84, "highest_NQR_line_MHz": 4.92}, "Ni2": {"Vzz_1e21_V_per_m2": -1.14, "asymmetry": 0.9, "isotope": "61Ni", "quadrupole_coupling_size_MHz": 4.48, "highest_NQR_line_MHz": 2.53}, "Co": {"Vzz_1e21_V_per_m2": -3.03, "asymmetry": 0.16, "Vzz_axis": "at 51° to its shortest bond (to S)", "isotope": "59Co", "quadrupole_coupling_size_MHz": 30.8, "highest_NQR_line_MHz": 6.58}, "S1": {"Vzz_1e21_V_per_m2": 2.92, "asymmetry": 0.21, "isotope": "33S", "quadrupole_coupling_size_MHz": 4.89, "highest_NQR_line_MHz": 2.46}, "S2": {"Vzz_1e21_V_per_m2": -2.7, "asymmetry": 0.27, "isotope": "33S", "quadrupole_coupling_size_MHz": 4.54, "highest_NQR_line_MHz": 2.3}}}, "ground_state": {"method": "r²SCAN", "program": "our DFT code", "energy_above_hull_meV_per_atom": 0, "magnetic_order": "none"}, "notes_on_the_results": {"notes": ["By Löwdin's projections, Co's d orbitals hold 7.78 electrons, and dxy + dx²−y² − (dxz + dyz)/2 − dz² is −0.08, with z along the axis of Vzz. These counts move charge from anions to cations, so they compare only between sites with like neighbours, and to about 0.03 electron. A positive imbalance makes Vzz more positive, but uneven p orbitals, which aren't counted, often outweigh it.", "The gradient at Ni1 and Ni2 is less sure than the known error says. In our repeats of gradients over 0.3 × 10²¹ V/m² that passed our other checks, our DFT code's and VASP's sizes differed by over a quarter at 17 of 48 sites of Ni and 12 of 44 of Ir, against 4% of all others.", "At Ni1, Ni2, S1 and S2, a coarser mesh of k-points may change the gradient by up to a quarter, or by 0.04 × 10²¹ V/m² where it is small.", "Where the asymmetry is near 1, Vzz's sign and axis say little."]}, "run_times": {"this_property": ["Our DFT code, r²SCAN single point with electric field gradients, 2 runs (14 atoms): 15 s (432 k-points) and 34 s (10×10×10 k-mesh) on 16 vCPUs (Intel Xeon).", "Our DFT code, r²SCAN single point (14 atoms, 432 k-points): 20 s on 16 vCPUs (Intel Xeon).", "Together these used 18 vCPU-minutes."]}}